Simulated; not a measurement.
{"formula": "C10H20MgO12", "space_group": "P-1", "property": "orbital make-up of the electronic states", "method": {"name": "r²SCAN+rVV10, with Löwdin's projections of the states", "program": "our DFT code", "known_error": "In our tests on 61 crystals, our DFT code and VASP agreed within 0.05 eV on a centre and 1 point on a share nine times in ten, but another choice of orbitals often changes a share by 10 to 60% of itself, and typically moves a centre by 0.1 eV, or by 0.3 for an early metal's d and 0.7 for a metal's p."}, "notes": ["Our DFT code projects the states on free atoms' orbitals, made orthogonal by Löwdin's method, and our own script averages over energy, so counts and shares are approximate.", "A shell's centre is the mean energy of the middle 80% of its filled states, over all its element's atoms, and its marks are the means around their 10% and 90% points. Its count includes its share of the bonds, so a formally empty shell has one too.", "What a shell has below the lowest energy that is counted, as in the 2s bands of N, O and F, is left out, so its count can be short.", "Energies are from the valence-band top, and states are counted down to −12 eV. A shell may have gaps between its marks, so its centre is a mean and needn't be a level. Weight in a distant band can pull a mark far out, and the centre too.", "The shares of the highest filled and the lowest empty state are means over any states that are degenerate with them. Those within 0.3 eV can differ, since a flatter band nearby can outweigh that state.", "The rest of the states lies in shells that aren't named, such as most elements' outer s, or in no orbital, as between the atoms. Most metals' empty p shells aren't projected on, so their neighbours' counts and shares take in part of that weight.", "The remaining notes are on the crystal's structure and ground state.", "In a crystal of molecules, the gap in r²SCAN+rVV10 was typically 35 to 45% narrower than by G₀W₀ in our tests."], "structure": {"cell": {"a": 5.301, "b": 6.391, "c": 11.321, "alpha": 101.9, "beta": 93.22, "gamma": 107.42}, "sites": [["Mg", "1a", 0, 0, 0], ["H", "2i", 0.0195, 0.1344, 0.7991], ["H", "2i", 0.1236, 0.7191, 0.7137], ["H", "2i", 0.1795, 0.1878, 0.4245], ["H", "2i", 0.2188, 0.6983, 0.0427], ["H", "2i", 0.3194, 0.2544, 0.8608], ["H", "2i", 0.2921, 0.0717, 0.5935], ["H", "2i", 0.3551, 0.777, 0.9331], ["H", "2i", 0.34, 0.1439, 0.2], ["H", "2i", 0.3388, 0.3675, 0.1595], ["H", "2i", 0.4383, 0.7371, 0.4543], ["C", "2i", 0.0694, 0.6238, 0.6198], ["C", "2i", 0.1014, 0.3238, 0.4587], ["C", "2i", 0.1716, 0.4486, 0.5789], ["C", "2i", 0.3663, 0.7736, 0.2735], ["C", "2i", 0.4488, 0.2358, 0.6225], ["O", "2i", 0.1576, 0.133, 0.8616], ["O", "2i", 0.1929, 0.7611, 0.9722], ["O", "2i", 0.2633, 0.9286, 0.2941], ["O", "2i", 0.3285, 0.2075, 0.1292], ["O", "2i", 0.3398, 0.4114, 0.6622], ["O", "2i", 0.3305, 0.6321, 0.1729]], "relaxed_in": "r²SCAN+rVV10", "starting_structure": "a measured one from the Crystallography Open Database"}, "values": {"filled_shells": {"H 1s": {"electrons_per_atom": 0.5, "centre_eV": -7.21, "lower_mark_eV": -9.6, "upper_mark_eV": -3.5}, "C 2p": {"electrons_per_atom": 2.5, "centre_eV": -5.67, "lower_mark_eV": -9.6, "upper_mark_eV": -1.5}, "O 2p": {"electrons_per_atom": 4.8, "centre_eV": -4.92, "lower_mark_eV": -8.9, "upper_mark_eV": -2.1}}, "shares_within_0.3_eV_of_the_valence_band_top_percent": {"C 2p": 60, "O 2p": 35, "H 1s": 4, "the rest": 1}, "shares_within_0.3_eV_of_the_conduction_band_bottom_percent": {"C 2p": 82, "O 2p": 7, "H 1s": 3, "the rest": 7}, "shares_of_the_highest_filled_state_percent": {"C 2p": 62, "O 2p": 34, "H 1s": 3, "the rest": 1}, "shares_of_the_lowest_empty_state_percent": {"C 2p": 78, "O 2p": 10, "H 1s": 5, "the rest": 7}}, "ground_state": {"method": "r²SCAN+rVV10", "program": "our DFT code", "energy_above_hull_meV_per_atom": 123, "magnetic_order": "none"}, "notes_on_the_results": {"notes": ["The remaining notes are on the crystal's structure and ground state.", "Its volume ends 7% smaller than in the measured structure from which it began. The calculation leaves out thermal and zero-point expansion."]}, "run_times": {"this_property": ["Our DFT code, r²SCAN+rVV10 single point with density of states (43 atoms, 75 k-points, 550-point k-mesh for the density of states): 74 s on 16 vCPUs (AMD EPYC)."]}}